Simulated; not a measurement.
{"formula": "MgNb2O6", "space_group": "C2/m", "property": "band gap", "method": {"name": "HSE06, without phonons or spin–orbit coupling, but for the values that name the coupling", "program": "dft"}, "notes": ["HSE06's band edges were sought on its k-mesh, at points where the ground state's bands lie at or near their edges, and where its own levels pointed to a narrower gap. So a place that symmetry doesn't fix is usually taken from those bands, and is only rough.", "Coordinates of k are in the reciprocal axes of the conventional cell."], "structure": {"cell": {"a": 9.84, "b": 3.745, "c": 6.686, "beta": 115.1}, "sites": [["Mg", "2a", 0, 0, 0], ["Nb", "4i", 0.1821, 0, 0.6464], ["O", "4i", 0.0164, 0, 0.7088], ["O", "4i", 0.3037, 0, 0.4318], ["O", "4i", 0.348, 0, 0.9039]], "relaxed_in": "r²SCAN", "starting_structure": "a calculated one from the Alexandria database"}, "values": {"band_gap_eV": 5.5, "gap_type": "indirect, but nearly direct", "valence_top_at": "near k = (0.61, 0.37, 0.23)", "conduction_bottom_at": "near k = (0.54, 0.37, −0.64)", "least_direct_gap_eV": 5.51, "least_direct_gap_at": "near k = (0.61, 0.37, 0.23)", "band_gap_with_spin_orbit_eV": 5.5}, "measured": ["Measured on MgNb2O6 (Pbcn): optical gap 4.2 eV (single crystal, 15 K, optical absorption edge)."], "ground_state": {"method": "r²SCAN", "program": "dft", "energy_above_hull_meV_per_atom": 73, "band_gap_eV": 4.39, "magnetic_order": "none"}, "notes_on_the_results": {"notes": ["At their nearest, the two edges' k-points lie 0.12 Å⁻¹ apart.", "Spin–orbit coupling doesn't change the gap in r²SCAN on this structure, and so is taken not to change HSE06's.", "The remaining notes are on the crystal's structure and ground state.", "The crystal lies 73 meV per atom above another structure of this formula, a measured one (COD 9012222) in space group Pbcn."], "on_the_method": {"known_error": "In our tests on 35 oxides of early transition metals to which it gave over 4 eV, HSE06's gap was always wider than the measured one, mostly an edge of absorption, by 1.0 eV on average."}}, "run_times": {"this_property": ["HSE06 single point with band energies (9 atoms, 50 k-points, bands at 13 k-points): 13 s on 16 vCPUs (AMD EPYC).", "r²SCAN+SOC single point with band energies (9 atoms, 100 k-points, with a search for the band edges over many further k-points): 9 s on 16 vCPUs (AMD EPYC).", "Together these used 5.9 vCPU-minutes.", "Of these, the runs added for a study of the band edges with spin–orbit coupling (methods run: r²SCAN+SOC) used 2.4 vCPU-minutes.", "A calculation may also rest on runs that weren't added for it."]}}